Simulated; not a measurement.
{"formula": "Nb12IrSn3", "space_group": "Pmmm", "property": "Bader charges", "method": {"name": "r²SCAN, with Bader's analysis of the density", "program": "our DFT code", "known_error": "In our tests on over 100 crystals, our DFT code's and VASP's mean charges of an element differed by 0.01 e in the median, and by about 0.3 e at most, in perchlorates, where our DFT code's match a calculation with all the electrons."}, "notes": ["Sites are numbered by element in the order of the structure's list, and are given only where an element's atoms differ by 0.05 e or more.", "A Bader charge is not an oxidation state: in a salt it's usually smaller, and in an alloy it also counts how the atoms share the space.", "Our own script averages the atoms' charges, and gives any maximum of the density on a bond between two like atoms of a non-metal or metalloid to those atoms.", "Electrons between the atoms, as in an electride, count as an atom's unless the density has a maximum there.", "The values leave out spin–orbit coupling."], "structure": {"cell": {"a": 5.243, "b": 5.252, "c": 10.58}, "sites": [["Nb", "2m", 0, 0.2566, 0], ["Nb", "2n", 0, 0.2427, 0.5], ["Nb", "2s", 0.5, 0, 0.1161], ["Nb", "2s", 0.5, 0, 0.3698], ["Nb", "4x", 0.2545, 0.5, 0.2425], ["Ir", "1f", 0.5, 0.5, 0], ["Sn", "1h", 0.5, 0.5, 0.5], ["Sn", "2q", 0, 0, 0.2505]], "relaxed_in": "r²SCAN", "starting_structure": "a calculated one from the Alexandria database"}, "values": {"mean_charges_e": {"Nb": 0.43, "Ir": -2.12, "Sn": -1.0}, "charges_of_unlike_sites_e": {"Nb1": 0.52, "Nb2": 0.32, "Nb3": 0.5, "Nb4": 0.36, "Nb5": 0.43}, "mean_basin_volumes_Å3": {"Nb": 16.7, "Ir": 23.8, "Sn": 22.2}}, "ground_state": {"method": "r²SCAN", "program": "our DFT code", "energy_above_hull_meV_per_atom": 10, "magnetic_order": "none"}, "run_times": {"this_property": ["Our DFT code, r²SCAN single point with Bader charges (16 atoms, 294 k-points): 19 s on 16 vCPUs (AMD EPYC)."]}}